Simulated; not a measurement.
{"formula": "GaPaI6", "space_group": "C2/m", "property": "electric field gradients and quadrupole couplings", "method": {"name": "r²SCAN+rVV10", "program": "dft", "known_error": "In our tests on 74 crystals, 83 quadrupole couplings of various elements lay typically 10% from the measured ones, and within 25% four times in five, though small ones can be far off."}, "notes": ["The gradients are for atoms at rest. Vzz is the tensor's principal value of largest size. A coupling is the size of eQVzz/h, for the isotope's tabulated quadrupole moment Q (Stone, IAEA, INDC(NDS)-0833, 2021). A site's number counts its element's sites in the structure's order. The gradients are calculated with harder PAW data than usual, which can change the gradients at elements other than Pa by about a tenth.", "Spin–orbit coupling is left out, which can move the gradients at and beside Pa and I. In our tests it moved some heavy elements' by next to nothing, and Bi's in Bi₂Se₃ by over half.", "The remaining notes are on the crystal's structure and ground state.", "Few compounds of Pa have been made, so a missing competing phase is likelier than usual.", "Where empty 5f levels set the gap, that in r²SCAN+rVV10 can be far narrower than a hybrid functional's, and we haven't tested it against measurement.", "With spin–orbit coupling a gap in r²SCAN+rVV10 is usually too narrow, so it needn't be nearer the real one than the gap without."], "structure": {"cell": {"a": 7.638, "b": 12.467, "c": 7.537, "beta": 107.49}, "sites": [["Ga", "2a", 0, 0, 0], ["Pa", "2d", 0, 0.5, 0.5], ["I", "4i", 0.2504, 0, 0.7292], ["I", "8j", 0.2277, 0.3352, 0.7434]], "relaxed_in": "r²SCAN+rVV10", "starting_structure": "a calculated one from the Alexandria database"}, "values": {"sites": {"Ga": {"Vzz_1e21_V_per_m2": 2.56, "asymmetry": 0.03, "isotope": "69Ga", "quadrupole_coupling_size_MHz": 10.6, "highest_NQR_line_MHz": 5.28}, "Pa": {"Vzz_1e21_V_per_m2": -7.16, "asymmetry": 0.14, "Vzz_axis": "at 88° to its shortest bond (to I)"}, "I1": {"Vzz_1e21_V_per_m2": 23.8, "asymmetry": 0.04, "isotope": "127I", "quadrupole_coupling_size_MHz": 396, "highest_NQR_line_MHz": 119}, "I2": {"Vzz_1e21_V_per_m2": -15.7, "asymmetry": 0.54, "isotope": "127I", "quadrupole_coupling_size_MHz": 262, "highest_NQR_line_MHz": 74.7}}}, "ground_state": {"method": "r²SCAN+rVV10", "program": "dft", "energy_above_hull_meV_per_atom": 29, "magnetic_order": "none"}, "run_times": {"this_property": ["r²SCAN+rVV10 single point with electric field gradients (8 atoms, 5×5×5 k-mesh, 800 eV cutoff): 29 s on 16 vCPUs (AMD EPYC)."]}}